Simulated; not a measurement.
{"formula": "SmMoO4F", "space_group": "P2_1/c", "property": "surface energy and band edges", "of": {"face": "(0 0 1)", "termination": "O, with F (out of OF) at 0.31 Å, O (out of OF) at 0.80 Å and Mo at 1.36 Å beneath it as cut"}, "method": {"name": "r²SCAN on a slab, with HSE06 for the band edges that are marked so", "program": "our DFT code", "known_error": "In our tests on ten faces, ionisation energies were on average 0.4 eV off in HSE06 and 0.8 in r²SCAN, and up to 1.1 and 1.7 too low (MgO), and seven faces' affinities 0.3 and 0.4 eV off on average, and up to 0.9 and 1.2; the surface energy is untested."}, "notes": ["The band edges are the crystal's own, and leave out the face's states in the gap.", "The cut isn't flat, but goes round some atoms.", "The cut breaks 9.1 Sm–O (2.42 to 2.47 Å) and 3.0 Sm–F (2.33 Å) bonds per nm², besides 3.0 Mo–F (2.68 Å) contacts, for the two new faces together.", "The band edges leave out the 4f levels of Sm, which may really lie in the gap and set the ionisation energy or the affinity.", "The slab is bare and stoichiometric. A learned potential (PET-OMat) chose its cut and starting positions, from which r²SCAN relaxed it, with its middle held. A reconstruction may have been missed.", "The remaining notes are on the crystal's structure and ground state.", "Sm is calculated as trivalent, with its 4f electrons held in the core, so their moment and levels are left out. Its PAW file is pslibrary's, regenerated with an added f projector that was set by agreement with VASP.", "Sm's empty 4f level may really lie below the conduction band, and narrow the gap.", "The gap in r²SCAN is usually too narrow, unless a real 4f level lies inside it."], "caution": "Some of these results are doubtful; see the notes after them.", "values": {"surface_energy_J_per_m2": 0.66, "ionisation_energy_eV": 8.89, "electron_affinity_eV": 4.66, "ionisation_energy_hse06_eV": 9.7, "electron_affinity_hse06_eV": 4.38, "gap_at_face_eV": 4.08, "filled_surface_states_above_valence_top_eV": 0.15, "tensile_surface_stress_averaged_over_directions_N_per_m": 0.8, "outer_atoms_move_out_from_slab_middle_A": {"O": 0.05}}, "structure": {"cell": {"a": 5.283, "b": 12.489, "c": 6.785, "beta": 112.85}, "sites": [["Sm", "4e", 0.1384, 0.0529, 0.2994], ["Mo", "4e", 0.4219, 0.1425, 0.8699], ["O", "4e", 0.1955, 0.0666, 0.9597], ["O", "4e", 0.2686, 0.653, 0.4127], ["O", "4e", 0.3081, 0.227, 0.2923], ["O", "4e", 0.4918, 0.0693, 0.6666], ["F", "4e", 0.0487, 0.5988, 0.9622]], "relaxed_in": "r²SCAN", "starting_structure": "a calculated one from the Materials Project", "slab": {"atoms": 84, "thickness_A": 18.8, "surface_cell": {"a": 5.28, "b": 12.49, "gamma": 90.0}}}, "ground_state": {"method": "r²SCAN", "program": "our DFT code", "energy_above_hull_meV_per_atom": 1, "magnetic_order_without_4f_moments": "none"}, "notes_on_the_results": {"notes": ["Relaxing moves F atoms by up to 1.1 Å, so the values are of a face that has rearranged, and may no longer end as it was cut."]}, "run_times": {"this_property": ["The learned potential PET-OMat, first guess at the structure, which DFT may not use (28 atoms): 9 s on 4 vCPUs (AMD EPYC).", "The learned potential PET-OMat, screening and relaxations of candidate slabs, 4 runs: from 75 s (at most 128 atoms, 1 face) to 10 min (at most 128 atoms, 13 faces) on 16 vCPUs (Intel Xeon), summing to 20 min.", "Our DFT code, r²SCAN relaxation in a fixed cell, 6 runs (cell with vacuum): from 29 s (28 atoms, 12 k-points, 6 steps) to 2.4 min (168 atoms, 4 k-points, 7 steps) on 16 vCPUs, summing to 6.8 min.", "Our DFT code, r²SCAN single point, 7 runs (cell with vacuum): from 13 s (56 atoms, 3 k-points) to 1.7 min (112 atoms, 4 k-points) on 16 vCPUs, summing to 4.3 min.", "Our DFT code, r²SCAN single point, 5 runs (28 atoms): from 27 s (24 k-points) to 80 s (12 k-points, cell with vacuum) on 4 vCPUs (Intel Xeon), summing to 4.6 min.", "Our DFT code, r²SCAN single point with band energies, 3 runs (cell with vacuum): from 45 s (56 atoms, 12 k-points, bands at 29 k-points) to 2.8 min (168 atoms, 4 k-points, bands at 12 k-points) on 16 vCPUs (AMD EPYC), summing to 4.8 min.", "Our DFT code, r²SCAN single point with band energies, 2 runs (28 atoms, bands at 1 k-point): 17 s (12 k-points) and 22 s (18 k-points) on 4 vCPUs (Intel Xeon).", "Our DFT code, HSE06 single point with band energies (28 atoms, 12 k-points, bands at 2 k-points): 93 s on 16 vCPUs (AMD EPYC).", "Our DFT code, HSE06 single point (112 atoms, 2 k-points, cell with vacuum): 83 min on 32 vCPUs (Intel Xeon).", "Our DFT code, HSE06 single point, 2 runs (cell with vacuum): 2.5 min (28 atoms, 6 k-points) and 13 min (56 atoms, 3 k-points) on 16 vCPUs (AMD EPYC).", "Together these used 58 vCPU-hours.", "These runs were for 3 cuts of its faces together."]}}